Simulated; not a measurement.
{"formula": "W2Ni6Ru", "space_group": "C2/m", "property": "Bader charges", "method": {"name": "r²SCAN, with Bader's analysis of the density", "program": "our DFT code", "known_error": "In our tests on over 100 crystals, our DFT code's and VASP's mean charges of an element differed by 0.01 e in the median, and by about 0.3 e at most, in perchlorates, where our DFT code's match a calculation with all the electrons."}, "notes": ["Sites are numbered by element in the order of the structure's list, and are given only where an element's atoms differ by 0.05 e or more.", "A Bader charge is not an oxidation state: in a salt it's usually smaller, and in an alloy it also counts how the atoms share the space.", "Our own script averages the atoms' charges, and gives any maximum of the density on a bond between two like atoms of a non-metal or metalloid to those atoms.", "Electrons between the atoms, as in an electride, count as an atom's unless the density has a maximum there.", "The values leave out spin–orbit coupling."], "structure": {"cell": {"a": 10.818, "b": 3.628, "c": 5.777, "beta": 108.2}, "sites": [["W", "4i", 0.4385, 0, 0.6731], ["Ni", "4i", 0.1111, 0, 0.6653], ["Ni", "4i", 0.225, 0, 0.3378], ["Ni", "4i", 0.3298, 0, 0.0013], ["Ru", "2a", 0, 0, 0]], "relaxed_in": "r²SCAN", "starting_structure": "a calculated one from the Alexandria database"}, "values": {"mean_charges_e": {"W": 0.78, "Ni": -0.18, "Ru": -0.46}, "charges_of_unlike_sites_e": {"Ni1": -0.2, "Ni2": -0.23, "Ni3": -0.12}, "mean_basin_volumes_Å3": {"W": 13.5, "Ni": 11.1, "Ru": 14.3}}, "ground_state": {"method": "r²SCAN", "program": "our DFT code", "energy_above_hull_meV_per_atom": 80, "magnetic_order": "none"}, "run_times": {"this_property": ["Our DFT code, r²SCAN single point with Bader charges (9 atoms, 972 k-points): 28 s on 16 vCPUs (Intel Xeon)."]}}